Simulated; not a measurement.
{"formula": "WMo2Te2Se4", "space_group": "P3m1", "property": "electronic permittivity and Born charges", "method": {"name": "HSE06 perturbation theory, with the ions held, on the structure from r²SCAN+rVV10", "program": "dft", "known_error": "In our tests of HSE06 on 19 crystals without moments, the electronic permittivity was typically 2% from the measured one, and at worst 35% too low."}, "notes": ["The indices and the reflectance, at normal incidence, hold well below the gap and above the vibrations, and the polarisability is by Clausius and Mossotti's relation. A single permittivity is a mean over directions, and the single index and the reflectance follow from the mean electronic permittivity. The principal indices are listed lowest first, and the birefringence is their spread.", "Tensors have x along a and y in the plane of a and b, and a Born tensor is that of the atom at its site's listed position, with a row for each direction of the field. An element's sites are numbered in the structure's order.", "The structure's stability wasn't tested in HSE06.", "The values leave out spin–orbit coupling.", "The remaining notes are on the crystal's structure and ground state.", "Without spin–orbit coupling, a narrow gap in r²SCAN+rVV10 of a compound of Sb, Te, Hg or Tl can be too wide as well as too narrow."], "caution": "Some of these results are doubtful; see the notes after them.", "structure": {"cell": {"a": 3.375, "c": 20.874}, "sites": [["W", "1a", 0, 0, 0], ["Mo", "1a", 0, 0, 0.3411], ["Mo", "1b", "1/3", "2/3", 0.67], ["Te", "1a", 0, 0, 0.5809], ["Te", "1a", 0, 0, 0.759], ["Se", "1b", "1/3", "2/3", 0.0785], ["Se", "1b", "1/3", "2/3", 0.2628], ["Se", "1b", "1/3", "2/3", 0.4194], ["Se", "1b", "1/3", "2/3", 0.9214]], "relaxed_in": "r²SCAN+rVV10", "starting_structure": "a calculated one from the Alexandria database"}, "values": {"electronic_permittivity": 12.6, "refractive_index": 3.56, "principal_refractive_indices": [2.436, 3.999, 3.999], "birefringence": 1.563, "reflectance_below_the_gap": 0.315, "electronic_polarisability_Å3_per_formula_unit": 39.1, "electronic_permittivity_tensor": [[16.0, 0, 0], [0, 16.0, 0], [0, 0, 5.93]], "born_charges_e": [{"site": "W", "mean": -0.98, "tensor": [[-1.16, 0, 0], [0, -1.16, 0], [0, 0, -0.62]]}, {"site": "Mo1", "mean": -1.4, "tensor": [[-1.73, 0, 0], [0, -1.73, 0], [0, 0, -0.75]]}, {"site": "Mo2", "mean": -2.48, "tensor": [[-3.33, 0, 0], [0, -3.33, 0], [0, 0, -0.76]]}, {"site": "Te1", "mean": 1.23, "tensor": [[1.67, 0, 0], [0, 1.67, 0], [0, 0, 0.35]]}, {"site": "Te2", "mean": 1.24, "tensor": [[1.66, 0, 0], [0, 1.66, 0], [0, 0, 0.38]]}, {"site": "Se1", "mean": 0.48, "tensor": [[0.58, 0, 0], [0, 0.58, 0], [0, 0, 0.29]]}, {"site": "Se2", "mean": 0.7, "tensor": [[0.86, 0, 0], [0, 0.86, 0], [0, 0, 0.36]]}, {"site": "Se3", "mean": 0.72, "tensor": [[0.87, 0, 0], [0, 0.87, 0], [0, 0, 0.43]]}, {"site": "Se4", "mean": 0.5, "tensor": [[0.58, 0, 0], [0, 0.58, 0], [0, 0, 0.33]]}]}, "ground_state": {"method": "r²SCAN+rVV10", "program": "dft", "energy_above_hull_meV_per_atom": 39, "magnetic_order": "none"}, "notes_on_the_results": {"notes": ["Those differ slightly, which adds to the error of any difference between the runs, and can by itself fail a check.", "The field's k-mesh was a little too coarse. So HSE06's response is corrected by two thirds of the change that r²SCAN shows from that mesh to a converged one, since HSE06's electronic permittivity changed by about that share in our tests. Uncorrected, the mean electronic permittivity is 12.44.", "Where the gap without exact exchange is narrow or closed, as it is here, HSE06's electronic permittivity can be far off.", "The remaining notes are on the crystal's structure and ground state.", "In a separate calculation of its elastic constants at 0 K, a strain lowered the structure's energy, so it came out mechanically unstable. These values are for it undistorted."]}, "run_times": {"this_property": ["HSE06 single point (9 atoms, 98 k-points): 72 s on 16 vCPUs (AMD EPYC).", "HSE06 DFPT permittivity and Born charges with their ground state (9 atoms, 98 k-points): 6.5 min on 32 vCPUs (AMD EPYC).", "r²SCAN DFPT permittivity and Born charges with their ground state (9 atoms, 98 k-points): 2.0 min on 16 vCPUs (Intel Xeon).", "r²SCAN DFPT permittivity and Born charges with their ground state (9 atoms, 242 k-points, further k-points of its own for the field's response): 35 s on 16 vCPUs (AMD EPYC).", "Together these used 4.5 vCPU-hours."]}}